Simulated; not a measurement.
{"formula": "CaMg2Se3", "space_group": "Immm", "property": "orbital make-up of the electronic states", "method": {"name": "r²SCAN, with Löwdin's projections of the states", "program": "our DFT code", "known_error": "In our tests on 61 crystals, our DFT code and VASP agreed within 0.05 eV on a centre and 1 point on a share nine times in ten, but another choice of orbitals often changes a share by 10 to 60% of itself, and typically moves a centre by 0.1 eV, or by 0.3 for an early metal's d and 0.7 for a metal's p."}, "notes": ["Our DFT code projects the states on free atoms' orbitals, made orthogonal by Löwdin's method, and our own script averages over energy, so counts and shares are approximate.", "A shell's centre is the mean energy of the middle 80% of its filled states, over all its element's atoms, and its marks are the means around their 10% and 90% points. Its count includes its share of the bonds, so a formally empty shell has one too.", "Energies are from the valence-band top, and states are counted down to −17 eV. A shell may have gaps between its marks, so its centre is a mean and needn't be a level. Weight in a distant band can pull a mark far out, and the centre too.", "The shares of the highest filled and the lowest empty state are means over any states that are degenerate with them. Those within 0.3 eV can differ, since a flatter band nearby can outweigh that state.", "The empty d shell of Ca is projected on for the shares, and not for the counts.", "The d shell of Ca is wide enough to take in part of the neighbours' states, so its weight in the filled states can be too high.", "These states are calculated without spin–orbit coupling, which would split Se 4p.", "The remaining notes are on the crystal's structure and ground state.", "The gap in r²SCAN is typically 20 to 30% too narrow, by our tests."], "caution": "Some of these results are doubtful; see the notes after them.", "values": {"filled_shells": {"Se 4p": {"electrons_per_atom": 5.4, "centre_eV": -1.93, "lower_mark_eV": -3.7, "upper_mark_eV": -0.7}}, "shares_within_0.3_eV_of_the_valence_band_top_percent": {"Se 4p": 97, "Ca 3d": 2, "the rest": 2}, "shares_within_0.3_eV_of_the_conduction_band_bottom_percent": {"Ca 3d": 8, "Se 4p": 7, "the rest": 85}, "shares_of_the_highest_filled_state_percent": {"Se 4p": 99, "the rest": 1}, "shares_of_the_lowest_empty_state_percent": {"Se 4p": 5, "Ca 3d": 3, "the rest": 92}}, "structure": {"cell": {"a": 3.962, "b": 5.699, "c": 11.921}, "sites": [["Ca", "2a", 0, 0, 0], ["Mg", "4i", 0, 0, 0.333], ["Se", "2d", 0.5, 0, 0.5], ["Se", "4j", 0.5, 0, 0.1786]], "relaxed_in": "r²SCAN", "starting_structure": "a calculated one from the Alexandria database"}, "ground_state": {"method": "r²SCAN", "program": "our DFT code", "energy_above_hull_meV_per_atom": 38, "magnetic_order": "none"}, "notes_on_the_results": {"notes": ["The rest of the states lies in shells that aren't named, such as most elements' outer s, or in no orbital, as between the atoms. At the conduction-band bottom it is so large that the named shells are a poor description. Most metals' empty p shells aren't projected on, so their neighbours' counts and shares take in part of that weight."]}, "run_times": {"this_property": ["Our DFT code, r²SCAN single point with density of states, 2 runs (6 atoms, 7×7×7 k-mesh, 15×15×15 k-mesh for the density of states): 16 to 20 s each on 16 vCPUs (AMD EPYC).", "Of these, the runs added for the analysis of the shells (methods run: r²SCAN) used 5.3 vCPU-minutes.", "Of these, the runs added for the analysis of the band edges (methods run: r²SCAN) used 4.3 vCPU-minutes.", "A calculation may also rest on runs that weren't added for it."]}}